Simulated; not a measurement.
{"formula": "Cs2RbCo(CN)6", "space_group": "P2_1/c", "property": "orbital make-up of the electronic states", "method": {"name": "r²SCAN, with Löwdin's projections of the states", "program": "our DFT code", "known_error": "In our tests on 61 crystals, our DFT code and VASP agreed within 0.05 eV on a centre and 1 point on a share nine times in ten, but another choice of orbitals often changes a share by 10 to 60% of itself, and typically moves a centre by 0.1 eV, or by 0.3 for an early metal's d and 0.7 for a metal's p."}, "notes": ["Our DFT code projects the states on free atoms' orbitals, made orthogonal by Löwdin's method, and our own script averages over energy, so counts and shares are approximate.", "A shell's centre is the mean energy of the middle 80% of its filled states, over all its element's atoms, and its marks are the means around their 10% and 90% points. Its count includes its share of the bonds, so a formally empty shell has one too.", "What a shell has below the lowest energy that is counted, as in the 2s bands of N, O and F, is left out, so its count can be short.", "Energies are from the valence-band top, and states are counted down to −12 eV, or −17 for Cs 5p and Rb 4p. A shell may have gaps between its marks, so its centre is a mean and needn't be a level. Weight in a distant band can pull a mark far out, and the centre too.", "The shares of the highest filled and the lowest empty state are means over any states that are degenerate with them. Those within 0.3 eV can differ, since a flatter band nearby can outweigh that state.", "The empty d shell of Cs isn't projected on, so the other atoms' shares take in part of that weight.", "These states are calculated without spin–orbit coupling, which would split Cs 5p and Rb 4p.", "The remaining notes are on the crystal's structure and ground state.", "The gap in r²SCAN is typically 20 to 30% too narrow, by our tests.", "r²SCAN puts the magnetic metals Cr, Fe and Co too low in energy beside many of their compounds, so this crystal's energy above the hull may be too high."], "caution": "Some of these results are doubtful; see the notes after them.", "structure": {"cell": {"a": 7.75, "b": 8.274, "c": 13.471, "beta": 124.13}, "sites": [["Cs", "4e", 0.2209, 0.0738, 0.7466], ["Rb", "2a", 0, 0, 0], ["Co", "2d", 0.5, 0, 0.5], ["C", "4e", 0.2681, 0.1208, 0.4657], ["C", "4e", 0.3377, 0.6888, 0.9532], ["C", "4e", 0.4233, 0.0296, 0.3424], ["N", "4e", 0.121, 0.1935, 0.442], ["N", "4e", 0.2343, 0.6957, 0.4234], ["N", "4e", 0.377, 0.0516, 0.245]], "relaxed_in": "r²SCAN", "starting_structure": "a calculated one from the Open Quantum Materials Database"}, "values": {"filled_shells": {"Cs 5p": {"electrons_per_atom": 6.0, "centre_eV": -6.06, "lower_mark_eV": -6.1, "upper_mark_eV": -5.6}, "Rb 4p": {"electrons_per_atom": 6.0, "centre_eV": -8.04, "lower_mark_eV": -8.1, "upper_mark_eV": -7.7}, "Co 3d": {"electrons_per_atom": 7.6, "centre_eV": -1.46, "lower_mark_eV": -4.9, "upper_mark_eV": 0.0}, "C 2p": {"electrons_per_atom": 2.5, "centre_eV": -2.66, "lower_mark_eV": -5.7, "upper_mark_eV": -1.1}, "N 2p": {"electrons_per_atom": 3.7, "centre_eV": -1.85, "lower_mark_eV": -3.7, "upper_mark_eV": -0.6}}, "shares_within_0.3_eV_of_the_valence_band_top_percent": {"Co 3d": 70, "N 2p": 27, "C 2p": 3, "the rest": 1}, "shares_within_0.3_eV_of_the_conduction_band_bottom_percent": {"Co 3d": 44, "C 2p": 12, "N 2p": 4, "the rest": 40}, "shares_of_the_highest_filled_state_percent": {"Co 3d": 69, "N 2p": 27, "C 2p": 3, "the rest": 1}, "shares_of_the_lowest_empty_state_percent": {"Co 3d": 44, "C 2p": 12, "N 2p": 3, "the rest": 41}}, "ground_state": {"method": "r²SCAN", "program": "our DFT code", "energy_above_hull_meV_per_atom": 26, "magnetic_order": "none"}, "notes_on_the_results": {"notes": ["The highest energy at which Cs 5p holds most of the states is −5.97 eV, and the next band begins 1.00 eV above that. The highest energy at which Rb 4p holds most of the states is −7.97 eV, and the next band begins 0.15 eV above that.", "The rest of the states lies in shells that aren't named, such as most elements' outer s, or in no orbital, as between the atoms. At the conduction-band bottom it is so large that the named shells are a poor description. Most metals' empty p shells aren't projected on, so their neighbours' counts and shares take in part of that weight."]}, "run_times": {"this_property": ["Our DFT code, r²SCAN single point with density of states (32 atoms, 36 k-points, 245-point k-mesh for the density of states): 78 s on 16 vCPUs (AMD EPYC)."]}}